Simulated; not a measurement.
{"formula": "C3H10N10O2", "space_group": "P-1", "property": "electric field gradients and quadrupole couplings", "method": {"name": "r²SCAN+rVV10", "program": "dft", "known_error": "In our tests on 74 crystals, 83 quadrupole couplings of various elements lay typically 10% from the measured ones, and within 25% four times in five, though small ones can be far off."}, "notes": ["The gradients are for atoms at rest. Vzz is the tensor's principal value of largest size. A coupling is the size of eQVzz/h, for the isotope's tabulated quadrupole moment Q (Stone, IAEA, INDC(NDS)-0833, 2021). A site's number counts its element's sites in the structure's order.", "Our tests had no ²H, and no ¹⁴N in a molecule. Where water or a CH₃, NH₃ or NH₄ group turns, a measured coupling is an average, and can be far smaller.", "The remaining notes are on the crystal's structure and ground state.", "In a crystal of molecules, the gap in r²SCAN+rVV10 was typically 35 to 45% narrower than by G₀W₀ in our tests."], "caution": "Some of these results are doubtful; see the notes after them.", "values": {"sites": {"C1": {"Vzz_1e21_V_per_m2": 0.83, "asymmetry": 0.69}, "C2": {"Vzz_1e21_V_per_m2": 2.63, "asymmetry": 0.25}, "C3": {"Vzz_1e21_V_per_m2": 4.24, "asymmetry": 0.08}, "H1": {"Vzz_1e21_V_per_m2": 3.27, "asymmetry": 0.19, "isotope": "2H", "quadrupole_coupling_size_MHz": 0.226, "highest_NQR_line_MHz": 0.18}, "H2": {"Vzz_1e21_V_per_m2": 3.53, "asymmetry": 0.16, "isotope": "2H", "quadrupole_coupling_size_MHz": 0.244, "highest_NQR_line_MHz": 0.192}, "H3": {"Vzz_1e21_V_per_m2": 3.53, "asymmetry": 0.15, "isotope": "2H", "quadrupole_coupling_size_MHz": 0.244, "highest_NQR_line_MHz": 0.192}, "H4": {"Vzz_1e21_V_per_m2": 2.72, "asymmetry": 0.09, "isotope": "2H", "quadrupole_coupling_size_MHz": 0.188, "highest_NQR_line_MHz": 0.145}, "H5": {"Vzz_1e21_V_per_m2": 2.87, "asymmetry": 0.22, "isotope": "2H", "quadrupole_coupling_size_MHz": 0.199, "highest_NQR_line_MHz": 0.16}, "H6": {"Vzz_1e21_V_per_m2": 3.19, "asymmetry": 0.26, "isotope": "2H", "quadrupole_coupling_size_MHz": 0.22, "highest_NQR_line_MHz": 0.18}, "H7": {"Vzz_1e21_V_per_m2": 3.07, "asymmetry": 0.21, "isotope": "2H", "quadrupole_coupling_size_MHz": 0.212, "highest_NQR_line_MHz": 0.17}, "H8": {"Vzz_1e21_V_per_m2": 2.69, "asymmetry": 0.07, "isotope": "2H", "quadrupole_coupling_size_MHz": 0.186, "highest_NQR_line_MHz": 0.142}, "H9": {"Vzz_1e21_V_per_m2": 2.95, "asymmetry": 0.22, "isotope": "2H", "quadrupole_coupling_size_MHz": 0.204, "highest_NQR_line_MHz": 0.164}, "H10": {"Vzz_1e21_V_per_m2": 2.68, "asymmetry": 0.07, "isotope": "2H", "quadrupole_coupling_size_MHz": 0.185, "highest_NQR_line_MHz": 0.143}, "O1": {"Vzz_1e21_V_per_m2": 21.4, "asymmetry": 0.86, "isotope": "17O", "quadrupole_coupling_size_MHz": 13.2, "highest_NQR_line_MHz": 3.58}, "O2": {"Vzz_1e21_V_per_m2": 22.9, "asymmetry": 0.65, "isotope": "17O", "quadrupole_coupling_size_MHz": 14.2, "highest_NQR_line_MHz": 3.97}, "N1": {"Vzz_1e21_V_per_m2": -7.87, "asymmetry": 0.55, "Vzz_axis": "at 64° to its shortest bond (to N)", "isotope": "14N", "quadrupole_coupling_size_MHz": 3.89, "highest_NQR_line_MHz": 3.46}, "N2": {"Vzz_1e21_V_per_m2": -11.6, "asymmetry": 0.82, "Vzz_axis": "along b", "isotope": "14N", "quadrupole_coupling_size_MHz": 5.73, "highest_NQR_line_MHz": 5.47}, "N3": {"Vzz_1e21_V_per_m2": -8.25, "asymmetry": 0.82, "Vzz_axis": "at 67° to its shortest bond (to N)", "isotope": "14N", "quadrupole_coupling_size_MHz": 4.08, "highest_NQR_line_MHz": 3.9}, "N4": {"Vzz_1e21_V_per_m2": -9.08, "asymmetry": 0.52, "Vzz_axis": "at 47° to its shortest bond (to N)", "isotope": "14N", "quadrupole_coupling_size_MHz": 4.49, "highest_NQR_line_MHz": 3.94}, "N5": {"Vzz_1e21_V_per_m2": 9.48, "asymmetry": 0.31, "Vzz_axis": "at 21° to its shortest bond (to N)", "isotope": "14N", "quadrupole_coupling_size_MHz": 4.68, "highest_NQR_line_MHz": 3.87}, "N6": {"Vzz_1e21_V_per_m2": -5.68, "asymmetry": 0.78, "Vzz_axis": "at 89° to its shortest bond (to N)", "isotope": "14N", "quadrupole_coupling_size_MHz": 2.81, "highest_NQR_line_MHz": 2.65}, "N7": {"Vzz_1e21_V_per_m2": -12.0, "asymmetry": 0.47, "Vzz_axis": "at 89° to the line to its nearest atom, an H", "isotope": "14N", "quadrupole_coupling_size_MHz": 5.95, "highest_NQR_line_MHz": 5.15}, "N8": {"Vzz_1e21_V_per_m2": 1.46, "asymmetry": 0.95, "Vzz_axis": "at 23° to its shortest bond (to O)", "isotope": "14N", "quadrupole_coupling_size_MHz": 0.724, "highest_NQR_line_MHz": 0.716}, "N9": {"Vzz_1e21_V_per_m2": -7.56, "asymmetry": 0.42, "Vzz_axis": "at 90° to the line to its nearest atom, an H", "isotope": "14N", "quadrupole_coupling_size_MHz": 3.74, "highest_NQR_line_MHz": 3.19}, "N10": {"Vzz_1e21_V_per_m2": -7.42, "asymmetry": 0.5, "Vzz_axis": "at 81° to the line to its nearest atom, an H", "isotope": "14N", "quadrupole_coupling_size_MHz": 3.67, "highest_NQR_line_MHz": 3.21}}}, "structure": {"cell": {"a": 3.606, "b": 8.427, "c": 14.058, "alpha": 91.41, "beta": 93.23, "gamma": 96.71}, "sites": [["C", "2i", 0.037, 0.2544, 0.1816], ["C", "2i", 0.3858, 0.3601, 0.6448], ["C", "2i", 0.4077, 0.78, 0.0449], ["H", "2i", 0.1511, 0.2162, 0.4478], ["H", "2i", 0.2305, 0.8035, 0.4932], ["H", "2i", 0.1834, 0.5306, 0.5633], ["H", "2i", 0.1996, 0.8184, 0.0908], ["H", "2i", 0.2659, 0.5779, 0.238], ["H", "2i", 0.2753, 0.1234, 0.609], ["H", "2i", 0.3469, 0.7817, 0.2665], ["H", "2i", 0.3736, 0.1206, 0.9608], ["H", "2i", 0.4725, 0.6021, 0.6634], ["H", "2i", 0.5209, 0.6749, 0.0723], ["O", "2i", 0.1162, 0.9604, 0.2383], ["O", "2i", 0.4357, 0.0615, 0.3672], ["N", "2i", 0.0241, 0.5913, 0.8321], ["N", "2i", 0.0254, 0.2606, 0.5044], ["N", "2i", 0.0954, 0.8402, 0.8936], ["N", "2i", 0.1961, 0.5878, 0.9162], ["N", "2i", 0.2253, 0.2263, 0.2657], ["N", "2i", 0.2345, 0.7355, 0.9511], ["N", "2i", 0.2367, 0.2356, 0.5881], ["N", "2i", 0.2563, 0.0791, 0.2881], ["N", "2i", 0.3436, 0.5083, 0.6217], ["N", "2i", 0.4258, 0.6703, 0.275]], "relaxed_in": "r²SCAN+rVV10", "starting_structure": "a measured one from the Crystallography Open Database"}, "ground_state": {"method": "r²SCAN+rVV10", "program": "dft", "energy_above_hull_meV_per_atom": 324, "magnetic_order": "none"}, "notes_on_the_results": {"notes": ["By Löwdin's projections, N2's p orbital along the axis of Vzz holds 1.77 electrons, and the two across it 1.17 each on average; N5's p orbital along the axis of Vzz holds 0.99 electrons, and the two across it 1.45 each on average; N7's p orbital along the axis of Vzz holds 1.69 electrons, and the two across it 1.16 each on average. These counts move charge from anions to cations, so they compare only between sites with like neighbours, and to about 0.03 electron. In our tests such counts followed large changes of a gradient, but not always those of about 10%.", "Where the asymmetry is near 1, Vzz's sign and axis say little.", "The remaining notes are on the crystal's structure and ground state.", "Its volume ends 6% smaller than in the measured structure from which it began. The calculation leaves out thermal and zero-point expansion."]}, "run_times": {"this_property": ["r²SCAN+rVV10 single point with electric field gradients (50 atoms, 96 k-points): 34 s on 16 vCPUs (Intel Xeon).", "r²SCAN+rVV10 single point (50 atoms, 96 k-points): 34 s on 16 vCPUs (Intel Xeon).", "Together these used 18 vCPU-minutes."]}}